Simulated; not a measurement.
{"material": "amorphous Co₆₀Hf₁₉B₁₆Si₅", "nominal_atomic_percent": {"B": 16.0, "Co": 60.0, "Hf": 19.0, "Si": 5.0}, "how_its_cells_were_made": "The learned potential PET-OMat-S 1.0 cooled 4 melts of about 100 atoms (starting temperature 3400 to 4000 K) at 95 to 110 K/ps, with its pressure corrected to DFT's, to 45% of their starting temperature, and then to 300 K in a few ps. VASP, in r²SCAN at one k-point, with collinear spin from a ferromagnetic start, then relaxed each glass's atoms and volume at 0 K. So fast a quench leaves more disorder than a real glass has, and the composition may really crystallise or unmix.", "cell": "Number 4 of 4. One cell's values scatter about the glass's.", "atoms_in_the_cell": {"B": 16, "Co": 60, "Hf": 19, "Si": 5}, "structure": {"method": "A learned potential's quench, relaxed in r²SCAN by VASP.", "cubic_cell_side_angstrom": 10.569, "positions_angstrom": {"B": [[5.93, 0.45, 4.79], [8.18, 4.25, 1.13], [7.39, 4.28, 10.06], [5.46, 3.74, 10.21], [8.15, 9.19, 8.49], [2.75, 7.49, 7.42], [3.31, 8.55, 10.53], [1.8, 2.91, 8.08], [7.17, 1.47, 8.52], [4.74, 2.33, 7.36], [6.78, 3.83, 4.89], [1.13, 0.07, 9.77], [7.62, 10.39, 1.51], [7.47, 0.09, 5.76], [0.16, 7.94, 9.26], [1.44, 0.7, 0.84]], "Co": [[8.14, 7.44, 4.25], [8.81, 8.9, 0.48], [9.66, 2.95, 4.25], [6.11, 5.65, 4.06], [0.11, 3.86, 8.33], [3.05, 2.76, 6.32], [1.96, 8.81, 8.92], [9.06, 7.39, 8.43], [8.74, 4.97, 4.7], [6.37, 5.11, 1.13], [0.14, 1.45, 8.44], [8.46, 1.24, 2.66], [1.27, 2.8, 1.49], [4.48, 6.63, 6.59], [2.98, 9.05, 6.23], [7.47, 10.53, 9.81], [0.51, 6.05, 9.3], [4.32, 6.22, 2.38], [5.91, 1.08, 2.74], [3.83, 3.44, 8.75], [3.47, 8.54, 2.14], [0.73, 7.64, 7.21], [6.4, 3.34, 8.49], [8.75, 0.6, 7.49], [6.66, 10.15, 7.51], [6.46, 1.79, 6.62], [8.54, 4.96, 8.58], [1.78, 2.12, 9.97], [10.46, 6.55, 4.75], [10.03, 4.05, 0.08], [5.2, 1.07, 8.93], [3.93, 7.5, 4.2], [8.68, 2.59, 9.24], [9.96, 7.39, 2.5], [2.35, 0.7, 5.16], [2.65, 6.76, 0.71], [6.81, 7.76, 7.77], [0.65, 10.07, 6.73], [4.93, 7.39, 0.34], [2.13, 6.83, 5.42], [4.32, 9.94, 4.03], [4.18, 2.28, 0.45], [4.54, 1.99, 4.73], [4.09, 4.93, 0.31], [10.48, 4.89, 2.9], [0.7, 2.24, 6.38], [7.4, 9.96, 3.83], [10.07, 9.68, 8.91], [4.61, 0.3, 6.4], [0.51, 0.73, 2.74], [3.68, 5.06, 4.67], [1.98, 4.43, 10.05], [5.18, 4.11, 6.3], [8.2, 5.75, 2.58], [3.2, 6.51, 9.11], [2.52, 4.6, 2.02], [7.3, 1.89, 4.57], [7.47, 3.52, 2.91], [3.06, 10.54, 10.44], [1.82, 6.58, 3.08]], "Hf": [[9.73, 0.83, 0.33], [7.27, 5.83, 6.41], [5.93, 8.53, 5.47], [2.28, 5.06, 7.19], [6.94, 2.15, 0.62], [1.33, 9.04, 4.15], [8.73, 3.13, 6.68], [9.04, 8.63, 6.23], [3.08, 0.92, 2.53], [5.67, 5.8, 8.94], [4.59, 8.85, 8.41], [5.27, 10.11, 0.74], [8.76, 6.4, 0.21], [0.96, 8.87, 0.92], [2.7, 0.7, 7.94], [1.65, 3.3, 4.17], [6.73, 7.83, 2.25], [4.91, 3.61, 2.75], [9.78, 0.65, 4.93]], "Si": [[6.86, 8.23, 10.0], [9.38, 9.59, 2.63], [10.03, 5.74, 6.97], [9.62, 2.95, 2.01], [0.67, 5.91, 1.06]]}}, "density": {"method": "The volume that VASP's r²SCAN gave after the learned potential's quench.", "known_error": "Against 31 measured amorphous metals it was 3% high on average, and its root-mean-square error in a change was 9%.", "g_per_cm3": 10.2}}